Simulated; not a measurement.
{"formula": "MnVTe3", "space_group": "P2_1/m", "property": "Bader charges", "method": {"name": "r²SCAN+rVV10, with Bader's analysis of the density", "program": "our DFT code", "known_error": "In our tests on over 100 crystals, our DFT code's and VASP's mean charges of an element differed by 0.01 e in the median, and by about 0.3 e at most, in perchlorates, where our DFT code's match a calculation with all the electrons."}, "notes": ["Sites are numbered by element in the order of the structure's list, and are given only where an element's atoms differ by 0.05 e or more.", "A Bader charge is not an oxidation state: in a salt it's usually smaller, and in an alloy it also counts how the atoms share the space.", "Our own script averages the atoms' charges, and gives any maximum of the density on a bond between two like atoms of a non-metal or metalloid to those atoms.", "Electrons between the atoms, as in an electride, count as an atom's unless the density has a maximum there.", "The values leave out spin–orbit coupling.", "The remaining notes are on the crystal's structure and ground state.", "r²SCAN+rVV10 can give a metal moments that are too large, or that the real one lacks, and can choose the wrong order."], "structure": {"cell": {"a": 6.716, "b": 3.937, "c": 9.772, "beta": 101.98}, "sites": [["Mn", "2e", 0.1298, 0.25, 0.1614], ["V", "2e", 0.2958, 0.25, 0.5038], ["Te", "2e", 0.5351, 0.25, 0.3162], ["Te", "2e", 0.7505, 0.25, 0.999], ["Te", "2e", 0.964, 0.25, 0.6473]], "relaxed_in": "r²SCAN+rVV10", "starting_structure": "a calculated one, made by putting other elements into a structure from the Materials Project or the Crystallography Open Database and relaxing it with the learned potential PET-OMat"}, "values": {"mean_charges_e": {"Mn": 0.92, "V": 1.11, "Te": -0.68}, "charges_of_unlike_sites_e": {"Te1": -0.74, "Te2": -0.52, "Te3": -0.77}, "mean_basin_volumes_Å3": {"Mn": 12.9, "V": 12.1, "Te": 33.8}}, "ground_state": {"method": "r²SCAN+rVV10", "program": "our DFT code", "energy_above_hull_meV_per_atom": 39, "magnetic_order": "ferromagnetic"}, "run_times": {"this_property": ["Our DFT code, r²SCAN+rVV10 single point with Bader charges (10 atoms, 360 k-points, spin-polarised): 63 s on 16 vCPUs (AMD EPYC)."]}}